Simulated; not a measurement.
{"series": "Ba on Li's site in different crystals", "what_changes": "the host, in order of its band gap", "about": "These values are gathered from the members' own records, and the series may have further members that aren't given here. A pair of members is compared in the methods that have both. The methods disagree on it if two put it in opposite orders, each by more than any stated margin, and it's otherwise too close to tell if one is within that margin. Signs are counted likewise. A percentage is null where the mean size is within the margin. Agreement between methods doesn't show that they're right.", "quantities": [{"quantity": "the donor level, at which it stops being positive, in eV below the conduction-band bottom", "methods_and_checks": ["Each member is one guest atom in a supercell at one k-point, corrected for the cell's size, and usually by a larger cell in r²SCAN, which in narrow gaps has four. With VASP its structures were searched for in PBEsol and relaxed in r²SCAN, with rVV10 where that is named. The hybrids HSE06 and DD-RSH-CAM, in our DFT code, start mainly from those and from each other's, and r²SCAN's levels are set against HSE06's band edges, so the three aren't independent. Spin–orbit coupling is left out. Where an element has several sites, members may be on different ones. A value that isn't settled is left out, and the members' own records have further doubts. On 104 measured levels r²SCAN was 14% of the gap off on average, which passed our mark. It missed on 3d metals on a site and in Ge. On 105 measured levels HSE06 was 13% of the gap off on average, which passed our mark. It missed on 3d metals on a site, on interstitials and in Ge. On 98 measured levels DD-RSH-CAM was 16% of the gap off on average, which passed our mark. It missed on 3d metals on a site, on interstitials, in Ge, on single acceptors, on interstitial hydrogen and on 3d metals. The tests of the method as it's run here weren't blind: the calculation, and our rules for which values count, were refined after results on those cases had been seen, though nothing was fitted to them. In earlier blind tests against measurement, all three passed our mark on hydrogen and missed it on single donors, and r²SCAN passed it on 3d metals and missed it on single acceptors. A level in the gap is never negative, so the tally of signs says nothing here."], "members": [{"member": "LiNbO3 (R3c)", "note": "It isn't settled in r²SCAN.", "HSE06": 0.59, "DD-RSH-CAM": 0.99}, {"member": "LiTaO3 (R3c)", "note": "It isn't settled in r²SCAN and HSE06.", "DD-RSH-CAM": 0.63}]}, {"quantity": "formation energy from the elements at 0 K, with the Fermi level in mid-gap, in eV", "methods_and_checks": ["The guest comes from its element at 0 K, and any atom that it replaces returns to its own, so no compound limits their chemical potentials. The Fermi level is in the middle of HSE06's gap, and each method has its own lowest charge there. The elements have r²SCAN's structures and magnetic orders in each method, but for weak moments and moves worth under 0.05 eV, and any change that r²SCAN found in a larger supercell is added in each. Unless it's noted otherwise, the r²SCAN and rev-vdW-DF2 values are VASP's, shifted by our DFT code's difference from it on single points in r²SCAN. The HSE06 value comes from the same code and supercells as its levels, with no dispersion forces. The rev-vdW-DF2 value comes from single points in VASP on r²SCAN's structures and spins, at each charge within 0.5 eV of the lowest in r²SCAN. HSE06's and rev-vdW-DF2's formation energies haven't been checked against measurements."], "members": [{"member": "LiNbO3 (R3c)", "note": "The shift of VASP's values is 0.32 eV downwards.", "r²SCAN": -0.27, "HSE06": -0.24, "rev-vdW-DF2": -0.33}, {"member": "LiTaO3 (R3c)", "r²SCAN": 0.14, "HSE06": 0.17, "rev-vdW-DF2": 0.13}], "agreement": {"margin": 0.1, "all methods": {"on_each_member's_sign": {"agree": 2, "disagree": 0}, "on_each_pair's_order": {"agree": 1, "disagree": 0}}, "HSE06 against r²SCAN": {"on_each_member's_sign": {"agree": 2, "disagree": 0}, "on_each_pair's_order": {"agree": 1, "disagree": 0}, "mean_difference": 0.03, "mean_absolute_difference_as_percent_of_the_mean_size": 14.6, "mean_absolute_difference_in_changes_between_members_as_percent_of_their_mean_size": 0.0}, "rev-vdW-DF2 against r²SCAN": {"on_each_member's_sign": {"agree": 2, "disagree": 0}, "on_each_pair's_order": {"agree": 1, "disagree": 0}, "mean_difference": -0.035, "mean_absolute_difference_as_percent_of_the_mean_size": 17.1, "mean_absolute_difference_in_changes_between_members_as_percent_of_their_mean_size": 12.2}}}]}